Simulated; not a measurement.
{"formula": "La6Rh3Pd", "space_group": "P2_1/m", "property": "plasma frequency and Fermi velocity", "method": {"name": "r²SCAN", "program": "The DFT code and BoltzTraP2 26.3.1", "known_error": "In our tests on 28 metals, its plasma frequencies missed the measured ones by 13% in the median and were mostly too high, most of all in the magnets Fe and FeSn, at 1.7 and 2.6 times the measured."}, "notes": ["BoltzTraP2 interpolated the bands from 1944 irreducible k-points. The sums over the Fermi surface are at 300 K, without spin–orbit coupling. The plasma frequency is Drude's, unscreened. All electrons are taken to have one mean free path λ, which isn't calculated. Correlations that make electrons heavier are left out."], "values": {"plasma_frequency_eV": 1.88, "rms_fermi_velocity_1e5_m_per_s": 2.24, "resistivity_times_mean_free_path_1e-16_ohm_m2": 33.8, "lowest_plasma_frequency_eV": 1.78, "highest_plasma_frequency_eV": 2.03, "resistivity_times_mean_free_path_along_best_axis_1e-16_ohm_m2": 30.3, "resistivity_times_mean_free_path_along_worst_axis_1e-16_ohm_m2": 37.8}, "structure": {"cell": {"a": 12.061, "b": 4.185, "c": 12.397, "beta": 111.08}, "sites": [["La", "2e", 0.0517, 0.25, 0.3928], ["La", "2e", 0.2369, 0.25, 0.7698], ["La", "2e", 0.4034, 0.25, 0.5672], ["La", "2e", 0.4425, 0.25, 0.1041], ["La", "2e", 0.744, 0.25, 0.7335], ["La", "2e", 0.9044, 0.25, 0.0577], ["Rh", "2e", -0.0016, 0.25, 0.7861], ["Rh", "2e", 0.4184, 0.25, 0.3392], ["Rh", "2e", 0.6688, 0.25, 0.0568], ["Pd", "2e", 0.8072, 0.25, 0.4353]], "relaxed_in": "r²SCAN", "starting_structure": "a calculated one from the Alexandria database"}, "ground_state": {"method": "r²SCAN", "program": "dft", "energy_above_hull_meV_per_atom": 21, "magnetic_order": "none"}, "notes_on_the_results": {"notes": ["The plasma frequency is 2.03 eV at 10° from [101], 1.80 along b and 1.78 at 12° from [10−1], with a root mean square of 1.88. On their own k-mesh, these sums have 0.78 states per eV and atom at the Fermi level.", "The resistivity times λ is 30.3 × 10⁻¹⁶ Ω m² at 4° from [101], 34.3 along b and 37.8 at 5° from [10−1], with a harmonic mean of 33.8."]}, "run_times": {"this_property": ["r²SCAN single point with band energies, 12 runs (20 atoms, 84 k-points): from 37 s (bands at 44 k-points) to 2.6 min (bands at 270 k-points) on 16 vCPUs (Intel Xeon), summing to 22 min.", "BoltzTraP2, band interpolation and Boltzmann transport, 5 runs (20 atoms, 12 bands): from 2 s (44 irreducible k-points) to 15 s (1,944 irreducible k-points) on 4 vCPUs (AMD EPYC), summing to 25 s.", "Together these used 6.0 vCPU-hours."]}}